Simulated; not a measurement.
{"formula": "Y3Pd4Al7", "space_group": "C2/m", "property": "plasma frequency and Fermi velocity", "method": {"name": "r²SCAN", "program": "The DFT code and BoltzTraP2 26.3.1", "known_error": "In our tests on 28 metals, its plasma frequencies missed the measured ones by 13% in the median and were mostly too high, most of all in the magnets Fe and FeSn, at 1.7 and 2.6 times the measured."}, "notes": ["BoltzTraP2 interpolated the bands from 1829 irreducible k-points. The sums over the Fermi surface are at 300 K, without spin–orbit coupling. The plasma frequency is Drude's, unscreened. All electrons are taken to have one mean free path λ, which isn't calculated. Correlations that make electrons heavier are left out."], "values": {"plasma_frequency_eV": 3.51, "rms_fermi_velocity_1e5_m_per_s": 4.31, "resistivity_times_mean_free_path_1e-16_ohm_m2": 18.7, "lowest_plasma_frequency_eV": 2.28, "highest_plasma_frequency_eV": 4.73, "resistivity_times_mean_free_path_along_best_axis_1e-16_ohm_m2": 10.8, "resistivity_times_mean_free_path_along_worst_axis_1e-16_ohm_m2": 38.3}, "structure": {"cell": {"a": 15.612, "b": 4.266, "c": 9.413, "beta": 125.14}, "sites": [["Y", "2a", 0, 0, 0], ["Y", "4i", 0.3069, 0, 0.3055], ["Pd", "4i", 0.1177, 0, 0.8404], ["Pd", "4i", 0.3377, 0, 0.714], ["Al", "2c", 0, 0, 0.5], ["Al", "4i", 0.1491, 0, 0.4188], ["Al", "4i", 0.3192, 0, 0.9751], ["Al", "4i", 0.4962, 0, 0.7056]], "relaxed_in": "r²SCAN", "starting_structure": "a calculated one from the Alexandria database"}, "ground_state": {"method": "r²SCAN", "program": "dft", "energy_above_hull_meV_per_atom": 30, "magnetic_order": "none"}, "notes_on_the_results": {"notes": ["The plasma frequency is 4.73 eV along b, 3.07 at 4° from the normal to the bc plane and 2.28 at 4° from c, with a root mean square of 3.51. On their own k-mesh, these sums have 0.47 states per eV and atom at the Fermi level.", "The resistivity times λ is 10.8 × 10⁻¹⁶ Ω m² along b, 24.2 at 2° from the normal to the bc plane and 38.3 at 2° from c, with a harmonic mean of 18.7."]}, "run_times": {"this_property": ["r²SCAN single point with band energies, 8 runs (14 atoms, 189 k-points): from 14 s (bands at 85 k-points) to 41 s (bands at 914 k-points) on 16 vCPUs (AMD EPYC), summing to 3.3 min.", "BoltzTraP2, band interpolation and Boltzmann transport, 4 runs (14 atoms): from 3 s (8 bands, 85 irreducible k-points) to 19 s (9 bands, 1,829 irreducible k-points) on 4 vCPUs (AMD EPYC), summing to 30 s.", "Together these used 55 vCPU-minutes."]}}